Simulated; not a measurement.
{"formula": "Ce3Au2Sb3", "space_group": "P6_3/mmc", "property": "Mössbauer parameters", "of": {"nucleus": "121Sb"}, "method": {"name": "r²SCAN+rVV10", "program": "dft", "known_error": "In our tests its isomer shifts missed 16 measured ones by 0.5 mm/s on average, and its quadrupole couplings missed 83 measured ones of various elements, three of them Sb's, by 10% in the median."}, "notes": ["The parameters are for atoms at rest. Velocities are for the γ ray of 37.13 keV. The coupling is eQVzz, for the ground level's tabulated quadrupole moment Q of −543 mb (Stone, IAEA, INDC(NDS)-0833, 2021). A site's number counts its element's sites in the structure's order.", "The hyperfine field rests on the calculated magnetic order, leaves out its orbital and dipolar parts, and isn't given as a value. At Sb in Pd₂MnSb it was 15% too large (Phys. Rev. C 13, OSTI 7362589).", "The isomer shift is against InSb, from the density at the nucleus by a straight line that is fitted to the measured shifts of 16 sites. In our tests that line put InSb itself at +0.47 mm/s, and not at zero. How well it ranks similar crystals hasn't been tested.", "Spin–orbit coupling is left out, which can move the gradients at and beside Ce, Au and Sb. In our tests it moved some heavy elements' by next to nothing, and Bi's in Bi₂Se₃ by over half.", "The gradients are those of the magnetic state, whose order, uneven filling of the orbitals or slight distortion can give a site a gradient or an asymmetry that the structure's symmetry forbids.", "The remaining notes are on the crystal's structure and ground state.", "r²SCAN leaves the 4f electron of trivalent Ce at the Fermi level, which can make an insulator a metal. A partly filled 4f shell has several states in r²SCAN, and a calculation can end in one that is up to 0.1 eV per atom above the lowest.", "r²SCAN+rVV10 can give a metal moments that are too large, or that the real one lacks, and can choose the wrong order."], "caution": "The crystal's structure or ground state is in some doubt; see the notes after the results.", "structure": {"cell": {"a": 4.618, "c": 24.166}, "sites": [["Ce", "2c", "1/3", "2/3", 0.25], ["Ce", "4f", "1/3", "2/3", 0.0759], ["Au", "4e", 0, 0, 0.1884], ["Sb", "2a", 0, 0, 0], ["Sb", "4f", "1/3", "2/3", 0.6535]], "relaxed_in": "r²SCAN+rVV10", "starting_structure": "a calculated one from the Materials Project"}, "values": {"sites": {"Sb1": {"isomer_shift_mm_per_s": 1.15, "quadrupole_coupling_mm_per_s": 0.35, "Vzz_1e21_V_per_m2": -0.8, "asymmetry": 0.08, "Vzz_axis": "along c", "contact_hyperfine_field_T": null}, "Sb2": {"isomer_shift_mm_per_s": 1.2, "quadrupole_coupling_mm_per_s": 5.13, "Vzz_1e21_V_per_m2": -11.7, "asymmetry": 0.0, "Vzz_axis": "along c", "contact_hyperfine_field_T": null}}, "mean_isomer_shift_mm_per_s": 1.18}, "ground_state": {"method": "r²SCAN+rVV10", "program": "dft", "energy_above_hull_meV_per_atom": 6, "magnetic_order": "antiferromagnetic", "kind_of_order_is_decided_in_this_method": false}, "notes_on_the_results": {"notes": ["At Sb1 the calculation gives a contact hyperfine field of size 2.1 T.", "At Sb2 the calculation gives a contact hyperfine field of size 1.0 T.", "By Löwdin's projections, Sb1's valence shell holds 1.54 s and 3.91 p electrons, of which the p orbital along the axis of Vzz holds 1.31 electrons, and the two across it 1.30 each on average; Sb2's valence shell holds 1.58 s and 3.85 p electrons, of which the p orbital along the axis of Vzz holds 1.32 electrons, and the two across it 1.26 each on average. These counts move charge from anions to cations, so they compare only between sites with like neighbours, and to about 0.03 electron. In our tests an imbalance of under 0.2 electron followed the gradient poorly. In a few test crystals an s electron was worth about −19 mm/s of shift, and a p electron +1.", "The remaining notes are on the crystal's structure and ground state.", "The magnetic order is undecided, since the lowest states are too close to rank with confidence.", "An earlier run with moments ended about 43 meV per atom below the ground state that is given, in a state of the electrons that the final runs didn't find again. So the crystal's energy is probably too high by about that, and the differences between its magnetic orders are in doubt.", "The ground state leaves out spin–orbit coupling, which would change its few states at the Fermi level.", "A further run with spin–orbit coupling ended with markedly other moments than the ground state's, which may or may not be the coupling's doing."]}, "run_times": {"this_property": ["r²SCAN+rVV10 single point with electric field gradients, 2 runs (32 atoms, spin-polarised): 5.9 min (56 k-points) and 9.8 min (140 k-points) on 16 vCPUs (AMD EPYC).", "r²SCAN+rVV10 single point (32 atoms, 120 k-points, spin-polarised): 10 min on 16 vCPUs (AMD EPYC).", "Together these used 6.9 vCPU-hours."]}}